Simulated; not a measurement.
{"formula": "CaRuGa2", "space_group": "Pnma", "property": "vacancy", "of": {"defect": "Ca vacancy", "charge": 0}, "method": {"name": "r²SCAN supercell, relaxed in a fixed cell", "program": "dft", "known_error": "In 25 pure metals the vacancy's energy was 0.3 eV from the measured one on average and up to 1.1 eV off; no alloy or metallic compound was checked, and of magnetic compounds only two oxides, whose O vacancies were 0.3 and 0.9 eV too high."}, "notes": ["It is in a supercell of 64 atoms that repeats every 11.7 Å.", "In the compound the chemical potential of Ca is at most its element's, and wherever it is lower, the vacancy costs less by as much."], "values": {"formation_energy_with_its_atom_put_in_its_element_eV": 2.66, "the_same_with_no_atom_moved_eV": 2.96, "element_as": "fcc Ca (space group Fm-3m)", "change_of_net_moment_muB": 0.0}, "structure": {"cell": {"a": 7.362, "b": 6.802, "c": 6.007}, "sites": [["Ca", "4c", 0.0352, 0.25, 0.108], ["Ru", "4c", 0.3589, 0.25, 0.8421], ["Ga", "8d", 0.1549, 0.0524, 0.5884]], "relaxed_in": "r²SCAN", "starting_structure": "a guess, made by putting other elements into another crystal's structure, and relaxing or resizing it with learned potentials"}, "ground_state": {"method": "r²SCAN", "program": "dft", "energy_above_hull_meV_per_atom": 0, "magnetic_order": "none"}, "notes_on_the_results": {"notes": ["Relaxing moves the nearest atoms: 2 Ru by 0.02 Å inwards on average; 8 Ga by 0.07 to 0.21 Å inwards.", "A learned potential (PET-OMat) gave DFT its first guess, and found no other low minimum by pushing the atoms around this vacancy."]}, "run_times": {"this_property": ["The learned potential PET-OMat, relaxations of a supercell with a vacancy (63 atoms, 1 defect position): 28 s on 16 vCPUs (AMD EPYC).", "r²SCAN relaxation in a fixed cell, 2 runs (16 k-points): 65 s (63 atoms, 6 steps) and 77 s (64 atoms, 4 steps) on 16 vCPUs (Intel Xeon).", "r²SCAN single point, 5 runs: from 13 s (16 atoms, 500 k-points) to 3.6 min (63 atoms, 5×5×5 k-mesh) on 16 vCPUs, summing to 8.9 min.", "r²SCAN single point (16 atoms, 64 k-points): 10 s on 4 vCPUs (AMD EPYC).", "Together these used 3.1 vCPU-hours.", "Its runs, timed or not, include those on the perfect crystal, but not any shared ones behind its element's energy."]}}